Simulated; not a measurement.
{"formula": "K2OsO3", "space_group": "P6_3/m", "property": "effective masses", "method": {"name": "r²SCAN without spin–orbit coupling or phonons, as the bare bands' conductivity masses, averaged over each edge's carriers at 300 K", "program": "The DFT code and BoltzTraP2 26.3.1"}, "notes": ["A carrier's mass is the harmonic mean over directions.", "The distance to the next band is the least at one k-point, among the states within 0.1 eV of the edge.", "Spin–orbit coupling on its heavy atoms can change the masses markedly.", "The moments are held in their order, which a real crystal may have lost at 300 K. Another order, even of nearly the same energy, can halve or double a heavy mass.", "Values are capped at 50 mₑ. A heavier mass is only rough, and the interpolation's noise can make it far too light.", "The remaining notes are on the crystal's structure and ground state.", "With spin–orbit coupling a gap in r²SCAN is usually too narrow, so it needn't be nearer the real one than the gap without.", "The magnetic orders were compared without spin–orbit coupling, which is strong on Os, and can change which is lowest.", "r²SCAN can choose the wrong magnetic order, or give one to a crystal that really has none."], "caution": "Some of these results are doubtful; see the notes after them.", "structure": {"cell": {"a": 6.404, "c": 7.224}, "sites": [["K", "2b", 0, 0, 0], ["K", "2c", "1/3", "2/3", 0.25], ["Os", "2d", "2/3", "1/3", 0.25], ["O", "6h", 0.3585, 0.101, 0.25]], "relaxed_in": "r²SCAN", "starting_structure": "a calculated one from the Open Quantum Materials Database"}, "values": {"electron_mass_mₑ": "over 50", "electron_masses_by_direction_mₑ": {"in the ab plane": "over 50", "along c": "over 50"}, "electron_density_of_states_mass_mₑ": 34, "effective_density_of_conduction_states_at_300_K_per_cm3": 5.1e+21, "conduction_bottom_at": "A", "distance_to_the_next_conduction_band_of_its_spin_eV": 0.0, "hole_mass_mₑ": "over 50", "hole_masses_by_direction_mₑ": {"in the ab plane": "over 50", "along c": "over 50"}, "hole_density_of_states_mass_mₑ": 42, "effective_density_of_valence_states_at_300_K_per_cm3": 6.8e+21, "valence_top_at": "H", "distance_to_the_next_valence_band_of_its_spin_eV": 0.0}, "ground_state": {"method": "r²SCAN", "program": "dft", "energy_above_hull_meV_per_atom": 43, "magnetic_order": "antiferromagnetic"}, "notes_on_the_results": {"notes": ["Electrons, whose edge lies at A: 63 mₑ in the ab plane and 310 along c, with a harmonic mean of 86. Their density-of-states mass, with all bands and valleys, is 34.5 mₑ. Two bands of one spin meet at the edge, to within 5 meV.", "Holes, whose edge lies at H: 210 mₑ in the ab plane and 710 along c, with a harmonic mean of 280. Their density-of-states mass, with all bands and valleys, is 41.8 mₑ. At the edge's own wavevector, the next band of its spin lies 0.03 eV lower. Among the states within 0.1 eV of the edge, that vertical distance falls to zero.", "The gap of these bands, 1.91 eV, is well under HSE06's, 3.22, so their edges may be other states than the real ones, or have other shapes.", "The remaining notes are on the crystal's structure and ground state.", "Without a U, the gap in r²SCAN of a compound with moments on an open d shell can be several times too narrow."], "on_the_method": {"known_error": "We have no test on magnets or on bands as narrow as its electrons' and holes', whose masses depend strongly on the functional, and whose real carriers often hop as small polarons."}}, "run_times": {"this_property": ["r²SCAN single point with band energies, 4 runs (12 atoms, 180 k-points, spin-polarised): from 14 s (bands at 36 k-points) to 56 s (bands at 320 k-points) on 16 vCPUs (Intel Xeon), summing to 2.4 min.", "BoltzTraP2, band interpolation and Boltzmann transport (12 atoms, 8 bands, 36 irreducible k-points): 6 s on 4 vCPUs (AMD EPYC).", "Together these used 38 vCPU-minutes."]}}